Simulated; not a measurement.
{"formula": "K3Tl3MnBr8", "space_group": "R-3m", "property": "Bader charges", "method": {"name": "r²SCAN+U+rVV10 (U = 1.7 eV on Mn), with Bader's analysis of the density", "program": "our DFT code", "known_error": "In our tests on over 100 crystals, our DFT code's and VASP's mean charges of an element differed by 0.01 e in the median, and by about 0.3 e at most, in perchlorates, where our DFT code's match a calculation with all the electrons."}, "notes": ["A Bader charge is not an oxidation state: in a salt it's usually smaller, and in an alloy it also counts how the atoms share the space.", "Our own script averages the atoms' charges, and gives any maximum of the density on a bond between two like atoms of a non-metal or metalloid to those atoms.", "The values leave out spin–orbit coupling.", "The remaining notes are on the crystal's structure and ground state.", "In our tests on five chlorides and bromides, the gap in r²SCAN with a U was up to 1.5 eV too narrow.", "With spin–orbit coupling a gap in r²SCAN+U+rVV10 is usually too narrow, so it needn't be nearer the real one than the gap without.", "r²SCAN+U+rVV10 can choose the wrong magnetic order, or give one to a crystal that really has none."], "caution": "The crystal's structure or ground state is in some doubt; see the notes after the results.", "structure": {"cell": {"a": 9.133, "c": 22.776}, "sites": [["K", "9d", 0.5, 0, 0.5], ["Tl", "9e", 0.5, 0, 0], ["Mn", "3b", 0, 0, 0.5], ["Br", "6c", 0, 0, 0.2473], ["Br", "18h", 0.1416, 0.8584, 0.5693]], "relaxed_in": "r²SCAN+U+rVV10 (U = 1.7 eV on Mn)", "starting_structure": "a calculated one from the Alexandria database"}, "values": {"mean_charges_e": {"K": 0.84, "Tl": 0.68, "Mn": 1.37, "Br": -0.74}, "mean_basin_volumes_Å3": {"K": 21.8, "Tl": 33.2, "Mn": 12.8, "Br": 40.4}}, "ground_state": {"method": "r²SCAN+U+rVV10", "program": "our DFT code", "energy_above_hull_meV_per_atom": 41, "magnetic_order": "ferromagnetic", "kind_of_order_is_decided_in_this_method": false}, "notes_on_the_results": {"notes": ["The basins leave out 9% of the cell, where the density is under 0.001 electrons per bohr³.", "The remaining notes are on the crystal's structure and ground state.", "The magnetic order is undecided, since the lowest states are too close to rank with confidence. The spins lie 9.1 Å or more apart and hardly couple, so they would be paramagnetic at all but the lowest temperatures."]}, "run_times": {"this_property": ["Our DFT code, r²SCAN+U+rVV10 single point with Bader charges (15 atoms, 4×4×4 k-mesh, spin-polarised): 50 s on 16 vCPUs (Intel Xeon)."]}}